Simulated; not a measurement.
{"formula": "Pd4AuSn", "space_group": "C2/m", "property": "relaxed structure and formation energy", "method": {"name": "r²SCAN", "program": "dft", "known_error": "On alloys and other crystals with few anions or none in our tests, it missed measured formation enthalpies by 0.05 eV per atom and volumes by 1.5% on average. Its competing phases and elements may have used any of our builds. Put on one zero, their energies agreed within 0.13 meV per atom in nine of ten, but about one magnetic run in fifty ended in another state."}, "notes": ["A learned potential took the relaxation's first steps, and DFT finished it. No distortion of lower symmetry was looked for, except any that an order of spins or orbitals brings, so the crystal may be unstable against one.", "The values with spin–orbit coupling rest on a further run, with no atom moved. All the others leave it out.", "The hull is built from a list of measured and predicted phases of these elements, in the same method. Most of those were relaxed by a learned potential and then loosely by DFT, which in a few left the potential's cell as it was.", "In our tests the cohesive energies of 22 transition metals missed by 0.4 eV per atom on average, and a compound carries its elements' errors in proportion.", "The states at the Fermi level are averaged over about 0.1 eV.", "A label such as Pd1 counts that element's sites, in the structure's order.", "The formation energy is relative to fcc Pd (ferromagnetic in r²SCAN, unlike the real metal; the moments lower that metal by about 10 meV per Pd atom), fcc Au and grey Sn.", "Our list of phases has no other structure of this formula, so none was compared.", "r²SCAN puts grey tin, the reference for Sn, about 0.1 eV per atom too far below white tin, the metal (against the real difference in Mehl et al., arXiv:2010.07168). So a metal's formation energy can be about 0.1 eV too high for each Sn atom, as our fit to measured intermetallics also finds, with a wide scatter. That changes its energy above the hull only where elemental Sn is a competing phase."], "values": {"formation_energy_eV_per_atom": -0.339, "energy_above_hull_meV_per_atom": 42, "cohesive_energy_eV_per_atom": 4.19, "band_gap_eV": 0.0, "states_at_fermi_level_per_eV_per_atom": 0.38, "unenhanced_sommerfeld_coefficient_mJ_per_K2_per_mol_of_atoms": 0.89, "density_g_per_cm3": 12.76, "volume_Å3_per_atom": 16.08, "magnetic_order": "none", "formation_energy_with_spin_orbit_eV_per_atom": -0.339, "band_gap_with_spin_orbit_eV": 0.0, "states_at_fermi_level_with_spin_orbit_per_eV_per_atom": 0.39, "dimensions_of_bonding": 3, "is_polar": false, "nearest_neighbours_Å": {"Pd–Pd": 2.79, "Pd–Sn": 2.79, "Pd–Au": 2.82}, "neighbours": {"Pd1": "7 Pd at 2.79 to 2.94 Å, 3 Au at 2.82 Å and 2 Sn at 2.82 Å [cuboctahedron]", "Pd2": "7 Pd at 2.79 to 2.94 Å, 3 Sn (2 at 2.79 and 1 at 2.83 Å) and 2 Au at 2.83 Å [cuboctahedron]", "Au": "10 Pd (6 at 2.82 and 4 at 2.83 Å) and 2 Sn at 2.91 Å [cuboctahedron]", "Sn": "10 Pd (4 at 2.79, 4 at 2.82 and 2 at 2.83 Å) and 2 Au at 2.91 Å [cuboctahedron]"}, "shortest_distances_of_other_pairs_Å": {"Au–Au": 3.94, "Sn–Sn": 3.94}, "lowest_mixture_of_other_formulas": [{"formula": "Pd5Au2Sn", "space_group": "I4/mmm", "share_of_atoms": 0.667, "formation_energy_eV_per_atom": -0.322, "structure_is_from": "Alexandria"}, {"formula": "Pd3Sn", "space_group": "Pm-3m", "share_of_atoms": 0.333, "formation_energy_eV_per_atom": -0.5, "structure_is_from": "the Materials Project"}], "energy_above_that_mixture_meV_per_atom": 42}, "structure": {"cell": {"a": 8.88, "b": 3.937, "c": 5.812, "beta": 108.26}, "sites": [["Pd", "4i", 0.3338, 0, 0.1699], ["Pd", "4i", 0.3358, 0, 0.6655], ["Au", "2a", 0, 0, 0], ["Sn", "2c", 0, 0, 0.5]], "relaxed_in": "r²SCAN", "before_relaxation": {"source": "a calculated one from the Alexandria database", "space_group": "C2/m", "cell": {"a": 8.962, "b": 3.982, "c": 5.858, "beta": 108.15}, "sites": [["Pd", "4i", 0.3339, 0, 0.1695], ["Pd", "4i", 0.3353, 0, 0.6657], ["Au", "2a", 0, 0, 0], ["Sn", "2c", 0, 0, 0.5]]}}, "notes_on_the_results": {"notes": ["No lower state came from starting with parallel spins."]}, "run_times": {"relaxation_and_ground_state": ["The learned potential PET-MAD, first guess at the structure, which DFT may not use (6 atoms): 13 s on 4 vCPUs (AMD EPYC).", "r²SCAN single point, 5 runs (6 atoms): from 9 s (100 k-points, spin-polarised) to 27 s (972 k-points) on 4 vCPUs (AMD EPYC), summing to 93 s.", "r²SCAN relaxation, 2 runs (6 atoms): 10 s (450 k-points, 6 steps) and 18 s (972 k-points, 4 steps) on 16 vCPUs (AMD EPYC).", "r²SCAN single point with band energies (6 atoms, 480 k-points, bands at 598 k-points): 17 s on 16 vCPUs (AMD EPYC).", "r²SCAN single point with density of states (6 atoms, 240 k-points, 1,920-point k-mesh for the density of states): 12 s on 16 vCPUs (AMD EPYC).", "r²SCAN+SOC single point with density of states (6 atoms, 240 k-points, 1,920-point k-mesh for the density of states): 40 s on 16 vCPUs (AMD EPYC).", "Together these used 33 vCPU-minutes."]}}